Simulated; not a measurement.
{"formula": "NaFeP2O7", "space_group": "P2_1/c", "property": "orbital make-up of the electronic states", "method": {"name": "r²SCAN+U (U = 2.5 eV on Fe), with Löwdin's projections of the states", "program": "our DFT code", "known_error": "In our tests on eleven compounds of Cr to Ni, VASP's U, which acts on other orbitals than our DFT code's, gave the d states 1 to 9 points more of the valence edge, in one made the lowest empty state another band's, and moved the d states' centre up by up to 0.4 eV and the anion's p down by up to 0.6 in the five where those were compared, while another choice of orbitals often changes a share by 10 to 60% of itself."}, "notes": ["Our DFT code projects the states on free atoms' orbitals, made orthogonal by Löwdin's method, and our own script averages over energy, so counts and shares are approximate.", "A shell's centre is the mean energy of the middle 80% of its filled states, over all its element's atoms, and its marks are the means around their 10% and 90% points. Its count includes its share of the bonds, so a formally empty shell has one too.", "What a shell has below the lowest energy that is counted, as in the 2s bands of N, O and F, is left out, so its count can be short.", "Energies are from the valence-band top, and states are counted down to −12 eV. A shell may have gaps between its marks, so its centre is a mean and needn't be a level. Weight in a distant band can pull a mark far out, and the centre too.", "The U lowers the filled states of the shell that it acts on and raises the empty ones, so these figures depend on its size.", "The shares of the highest filled and the lowest empty state are means over any states that are degenerate with them. Those within 0.3 eV can differ, since a flatter band nearby can outweigh that state.", "The rest of the states lies in shells that aren't named, such as most elements' outer s, or in no orbital, as between the atoms. Most metals' empty p shells aren't projected on, so their neighbours' counts and shares take in part of that weight.", "The remaining notes are on the crystal's structure and ground state.", "In our tests on oxides, the gap in r²SCAN with a U missed measured ones by 0.5 eV on average, and was about as often too wide as too narrow.", "r²SCAN+U can choose the wrong magnetic order, or give one to a crystal that really has none."], "values": {"filled_shells": {"Fe 3d": {"electrons_per_atom": 5.6, "centre_eV": -5.68, "lower_mark_eV": -7.6, "upper_mark_eV": -1.9}, "P 3p": {"electrons_per_atom": 1.1, "centre_eV": -5.25, "lower_mark_eV": -8.8, "upper_mark_eV": -2.3}, "O 2p": {"electrons_per_atom": 5.1, "centre_eV": -2.88, "lower_mark_eV": -6.8, "upper_mark_eV": -0.5}}, "shares_within_0.3_eV_of_the_valence_band_top_percent": {"O 2p": 93, "Fe 3d": 5, "the rest": 2}, "shares_within_0.3_eV_of_the_conduction_band_bottom_percent": {"Fe 3d": 91, "O 2p": 7, "P 3p": 1, "the rest": 1}, "shares_of_the_highest_filled_state_percent": {"O 2p": 94, "Fe 3d": 5, "the rest": 1}, "shares_of_the_lowest_empty_state_percent": {"Fe 3d": 93, "O 2p": 5, "P 3p": 1, "the rest": 1}}, "structure": {"cell": {"a": 7.348, "b": 7.889, "c": 9.612, "beta": 111.89}, "sites": [["Na", "4e", 0.2121, 0.0217, 0.2088], ["Fe", "4e", 0.2411, 0.0083, 0.7501], ["P", "4e", 0.173, 0.7124, 0.955], ["P", "4e", 0.4259, 0.2459, 0.0433], ["O", "4e", 0.0334, 0.5848, 0.8523], ["O", "4e", 0.1343, 0.6058, 0.3969], ["O", "4e", 0.1947, 0.7048, 0.118], ["O", "4e", 0.3118, 0.2176, 0.8774], ["O", "4e", 0.3179, 0.1338, 0.6065], ["O", "4e", 0.3763, 0.6541, 0.9402], ["O", "4e", 0.486, 0.0835, 0.1349]], "relaxed_in": "r²SCAN+U (U = 2.5 eV on Fe)", "starting_structure": "a measured one from the Crystallography Open Database"}, "ground_state": {"method": "r²SCAN+U", "program": "our DFT code", "energy_above_hull_meV_per_atom": 0, "magnetic_order": "antiferromagnetic"}, "run_times": {"this_property": ["Our DFT code, r²SCAN+U single point with density of states (44 atoms, 48 k-points, 392-point k-mesh for the density of states, spin-polarised): 5.3 min on 16 vCPUs (AMD EPYC)."]}}